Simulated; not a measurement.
{"formula": "MnNbS5", "space_group": "P2_1/m", "property": "one free layer's structure and bands, and the energy to peel it off the crystal", "method": {"name": "r²SCAN+rVV10", "program": "dft", "known_error": "Layers with moments or a Hubbard U are all but untested against measurement, and in our tests of r²SCAN+rVV10 on others its exfoliation energies lay within the wide scatter of measurements for three crystals and 35% under the one measurement for a fourth, and of gapless layers only graphene has been compared, whose work function it put 0.3 eV too low."}, "notes": ["The layer's values leave out spin–orbit coupling.", "The free layer keeps the order of spins that it has within the crystal, and no other was tried.", "r²SCAN can give a metal moments that the real one lacks, so the layer's may be false, and so may the bands that it has with them.", "The crystal's spins or orbitals distort it. The bulk structure given here averages that out, but the layer keeps it, and its strain and contacts are counted from the distorted crystal.", "The shortest contact between the crystal's layers is S–S.", "The layer was relaxed with about 14 Å of vacuum between its images, keeping its symmetry, and wasn't tested for distortions or unstable vibrations. Its cell is converged to about 0.3% by its stress, with any steps made between relaxations in fixed cells.", "The space group and the ground state are the bulk crystal's, as are the sizes of the errors in the later notes, though their warnings about the method hold for the layer too.", "The remaining notes are on the crystal's structure and ground state.", "Without a U, r²SCAN+rVV10 can turn an insulating sulfide or selenide with moments into a metal, as r²SCAN did GaV₄S₈ in our tests, though most such metals had no gap in HSE06 either.", "r²SCAN+rVV10 can give a metal moments that are too large, or that the real one lacks, and can choose the wrong order."], "caution": "The crystal's structure or ground state is in some doubt; see the notes after the results.", "values": {"exfoliation_energy_meV_per_Å2": 22.0, "exfoliation_energy_meV_per_atom": 53, "layer_band_gap_eV": 0.0, "layer_states_at_fermi_level_per_eV_per_atom": 0.36, "layer_work_function_eV": 4.87, "layer_magnetic_order": "antiferromagnetic", "layer_thickness_between_outermost_nuclei_Å": 7.31, "layer_strain_when_freed_percent": {"least": -0.5, "greatest": -0.2}, "layer_spacing_in_the_crystal_Å": 7.99, "shortest_contact_between_layers_Å": 3.32}, "structure": {"free_layer": {"layer_group_in_its_standard_setting": "p-1", "cell": {"a": 6.714, "b": 9.931, "gamma": 90.38}, "columns": ["element", "x", "y", "height_Å", "moment_within_its_sphere_μB"], "atoms": [["Mn", 0.3785, 0.3673, -0.511, -3.13], ["Mn", 0.8785, 0.3673, -0.511, 3.13], ["Mn", 0.1215, 0.6327, 0.511, -3.13], ["Mn", 0.6214, 0.6327, 0.511, 3.13], ["Nb", 0.1258, 0.0551, -1.786, -0.03], ["Nb", 0.6258, 0.0551, -1.786, 0.03], ["Nb", 0.3742, 0.9449, 1.786, -0.03], ["Nb", 0.8742, 0.9449, 1.786, 0.03], ["S", 0.3757, 0.0808, -3.654, -0.01], ["S", 0.8757, 0.0808, -3.654, 0.01], ["S", 0.3745, 0.8931, -2.823, 0.0], ["S", 0.8745, 0.8931, -2.823, 0.0], ["S", 0.1286, 0.314, -2.074, 0.01], ["S", 0.6286, 0.314, -2.074, -0.01], ["S", 0.3733, 0.598, -1.079, 0.02], ["S", 0.8733, 0.598, -1.079, -0.02], ["S", 0.3759, 0.1272, -0.076, 0.02], ["S", 0.8759, 0.1272, -0.076, -0.02], ["S", 0.1241, 0.8728, 0.076, 0.02], ["S", 0.6241, 0.8728, 0.076, -0.02], ["S", 0.1267, 0.402, 1.079, 0.02], ["S", 0.6267, 0.402, 1.079, -0.02], ["S", 0.3714, 0.686, 2.074, 0.01], ["S", 0.8714, 0.686, 2.074, -0.01], ["S", 0.1255, 0.107, 2.823, 0.0], ["S", 0.6255, 0.107, 2.823, 0.0], ["S", 0.1243, 0.9192, 3.654, -0.01], ["S", 0.6243, 0.9192, 3.654, 0.01]], "relaxed_in": "r²SCAN+rVV10"}, "bulk_crystal": {"cell": {"a": 8.806, "b": 3.365, "c": 9.985, "beta": 114.89}, "sites": [["Mn", "2e", 0.0673, 0.25, 0.3923], ["Nb", "2e", 0.7765, 0.25, 0.8642], ["S", "2e", 0.0118, 0.25, 0.131], ["S", "2e", 0.1325, 0.25, 0.6487], ["S", "2e", 0.3408, 0.25, 1.0154], ["S", "2e", 0.4598, 0.25, 0.2414], ["S", "2e", 0.7369, 0.25, 0.5918]], "relaxed_in": "r²SCAN+rVV10", "starting_structure": "a guess, made by putting other elements into a structure that a learned potential had relaxed, and scaling its cell"}}, "ground_state": {"method": "r²SCAN+rVV10", "program": "dft", "energy_above_hull_meV_per_atom": 5, "magnetic_order": "antiferromagnetic"}, "notes_on_the_results": {"notes": ["The cell given is the layer's magnetic one, with 2 times the area of its chemical cell.", "The remaining notes are on the crystal's structure and ground state.", "A non-collinear magnetic order, of which none was calculated, is likely to be lower.", "In its magnetic order, a distortion strains the crystal by up to 0.3% and shifts atoms by up to 0.03 Å, which is averaged out in the structure that is given."]}, "run_times": {"this_property": ["r²SCAN+rVV10 single point, 8 runs (28 atoms, spin-polarised): from 40 s (54 k-points, cell with vacuum) to 2.6 min (486 k-points) on 16 vCPUs (AMD EPYC), summing to 15 min.", "r²SCAN+rVV10 relaxation in a fixed cell, 5 runs (28 atoms, 54 k-points, spin-polarised, cell with vacuum): from 89 s (5 steps) to 2.2 min (6 steps) on 16 vCPUs (AMD EPYC), summing to 8.8 min.", "r²SCAN+rVV10 single point with band energies (28 atoms, 54 k-points, bands at 102 k-points, spin-polarised, cell with vacuum): 2.5 min on 16 vCPUs (AMD EPYC).", "Together these used 6.9 vCPU-hours."]}}